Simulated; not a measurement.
{"formula": "La6CSb2", "space_group": "Fm-3m", "property": "relaxed structure and formation energy", "method": {"name": "r²SCAN+rVV10", "program": "dft", "known_error": "On compounds with a large volume per atom in our tests, it missed measured formation enthalpies by 0.06 eV per atom and volumes by 1.7% on average. Its competing phases and elements may have used any of our builds. Put on one zero, their energies agreed within 0.13 meV per atom in nine of ten, but about one magnetic run in fifty ended in another state."}, "notes": ["A learned potential took the relaxation's first steps, and DFT finished it. No distortion of lower symmetry was looked for, except any that an order of spins or orbitals brings, so the crystal may be unstable against one.", "The states at the Fermi level are averaged over about 0.1 eV.", "Our list of phases has no other structure of this formula, so none was compared."], "caution": "Some of these results are doubtful; see the notes after them.", "structure": {"cell": {"a": 10.107}, "sites": [["La", "24e", 0.2486, 0, 0], ["C", "4a", 0, 0, 0], ["Sb", "8c", 0.25, 0.25, 0.25]], "relaxed_in": "r²SCAN+rVV10", "before_relaxation": {"source": "a calculated one from the Alexandria database", "space_group": "Fm-3m", "cell": {"a": 10.163}, "sites": [["La", "24e", 0.2478, 0, 0], ["C", "4a", 0, 0, 0], ["Sb", "8c", 0.25, 0.25, 0.25]]}}, "values": {"formation_energy_eV_per_atom": -0.709, "energy_above_hull_meV_per_atom": 92, "cohesive_energy_eV_per_atom": 5.01, "band_gap_eV": 0.0, "states_at_fermi_level_per_eV_per_atom": 0.99, "unenhanced_sommerfeld_coefficient_mJ_per_K2_per_mol_of_atoms": 2.34, "density_g_per_cm3": 7.01, "volume_Å3_per_atom": 28.68, "magnetic_order": "antiferromagnetic", "kind_of_order_is_decided_in_this_method": false, "net_moment_μB_per_formula_unit": 0.0, "formation_energy_with_spin_orbit_eV_per_atom": -0.708, "band_gap_with_spin_orbit_eV": 0.0, "states_at_fermi_level_with_spin_orbit_per_eV_per_atom": 0.99, "dimensions_of_bonding": 3, "is_polar": false, "nearest_neighbours_Å": {"La–C": 2.51, "La–Sb": 3.57}, "neighbours": {"La": "1 C at 2.51 Å, 8 La (4 at 3.55 and 4 at 3.59 Å) and 4 Sb at 3.57 Å", "C": "6 La at 2.51 Å [CLa₆ octahedron]", "Sb": "12 La at 3.57 Å [cuboctahedron]"}, "lowest_mixture_of_other_formulas": [{"formula": "La2Sb", "space_group": "I4/mmm", "share_of_atoms": 0.667, "formation_energy_eV_per_atom": -1.091, "structure_is_from": "the Materials Project"}, {"formula": "La2C", "space_group": "R-3m", "share_of_atoms": 0.333, "formation_energy_eV_per_atom": -0.22, "structure_is_by_analogy": true}], "energy_above_that_mixture_meV_per_atom": 92}, "notes_on_the_results": {"notes": ["The values with spin–orbit coupling rest on a further run, with no atom moved and the spins started along c. All the others leave it out. The coupling's change in the states at the Fermi level is only rough, above all near a band's edge, since its tetrahedra aren't corrected for the bands' curvature.", "The hull is built from a list of measured and predicted phases of these elements, in the same method. Most of those were relaxed by a learned potential and then loosely by DFT, which in a few left the potential's cell as it was. Unlike the crystal, the competing phases and elements weren't searched for opposed orders of spins that no one atom holds, which could lower some of them.", "The formation energy is relative to double hcp La, graphite and rhombohedral Sb.", "The magnetic order is undecided, since the lowest states are too close to rank with confidence. Each spin is spread over several atoms or lies between them. The spin density's absolute value adds up to 2.31 μB per formula unit, and the moments within atomic spheres, without their signs, to 0.59. The state that counts as parallel spins has a net moment of 1.89 μB per formula unit. DFT often gives a metal weak moments that the real one lacks, so this one's may not be real.", "In its magnetic order, a distortion strains the crystal by up to 0.3% and shifts atoms by up to 0.05 Å, which is averaged out in the structure that is given."]}, "run_times": {"relaxation_and_ground_state": ["The learned potential PET-MAD, first guess at the structure, which DFT may not use (9 atoms): 13 s on 4 vCPUs (Intel Xeon).", "r²SCAN+rVV10 single point, 8 runs (9 atoms): from 7 s (5×5×5 k-mesh, light settings) to 72 s (5×5×5 k-mesh, spin-polarised, light settings) on 4 vCPUs (Intel Xeon), summing to 4.4 min.", "r²SCAN+rVV10 single point, 3 runs (18 atoms, 64 k-points, spin-polarised, light settings): 11 to 17 s each on 16 vCPUs (Intel Xeon), summing to 41 s.", "r²SCAN+rVV10 relaxation, 2 runs (9 atoms): 11 s (6×6×6 k-mesh, 4 steps) and 19 s (5×5×5 k-mesh, spin-polarised, 5 steps) on 16 vCPUs (Intel Xeon).", "r²SCAN+rVV10 single point, 13 runs (spin-polarised): from 14 s (9 atoms, 4×4×4 k-mesh, light settings) to 8.0 min (18 atoms, 256 k-points) on 4 vCPUs (Intel Xeon), summing to 36 min.", "r²SCAN+rVV10 relaxation (18 atoms, 256 k-points, spin-polarised, 7 steps): 99 s on 16 vCPUs (Intel Xeon).", "r²SCAN+rVV10 single point with band energies (18 atoms, 256 k-points, bands at 68 k-points, spin-polarised): 80 s on 16 vCPUs (Intel Xeon).", "r²SCAN+rVV10 single point with density of states (18 atoms, 32 k-points, 256-point k-mesh for the density of states, spin-polarised): 2.5 min on 4 vCPUs (Intel Xeon).", "r²SCAN+rVV10+SOC single point with density of states (18 atoms, 32 k-points, 256-point k-mesh for the density of states): 22 min on 16 vCPUs (Intel Xeon).", "Together these used 9.9 vCPU-hours."]}}